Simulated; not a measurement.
{"formula": "Ca3NbN3", "space_group": "Cmcm", "property": "phonon spectrum", "method": {"name": "harmonic phonons by finite displacements in r²SCAN", "program": "The DFT code for the forces and phonopy 4.13 for the interpolation, with our own scripts for the force constants and sums", "known_error": "In our tests of r²SCAN on insulators without moments, the highest optical frequency at Γ, without any longitudinal shift, was typically 1.3% from the measured one (91 crystals) and the entropy at 298 K 1.2% (62), with nine in ten within about 6 and 4%, but one soft polar mode was 30% too low."}, "notes": ["The force constants are from frozen waves at 6 distinct wavevectors, on a superlattice that is at least 10 Å across.", "The LO–TO splitting is from Born charges and ε∞ found by perturbation theory with r²SCAN.", "The sums over the modes are given whether or not the crystal survives to each temperature, and leave out anharmonicity and thermal expansion.", "An instability between the calculated wavevectors could be missed, as could a weak one to a uniform strain.", "The Debye temperature is that of a Debye spectrum with the same mean frequency, and can lie far from the usual one, which rests on the sound waves.", "The dispersion's lines are in the reciprocal axes of the conventional cell, and run from Γ up to the wave that doubles the primitive cell. A point with * is interpolated, which is least sure for the lowest branches, and can make a real mode imaginary. At ζ = 0 the longitudinal modes have their shift for that direction.", "Wavevectors q are in the reciprocal axes of the conventional cell. After ≡ comes the shortest equivalent one."], "structure": {"cell": {"a": 8.756, "b": 10.628, "c": 5.134}, "sites": [["Ca", "4c", 0, 0.107, 0.25], ["Ca", "8g", 0.2201, 0.3885, 0.25], ["Nb", "4c", 0, 0.6915, 0.25], ["N", "4c", 0, 0.8739, 0.25], ["N", "8g", 0.2033, 0.6175, 0.25]], "relaxed_in": "r²SCAN", "starting_structure": "a calculated one from the Open Quantum Materials Database"}, "values": {"has_imaginary_modes": false, "highest_frequency_cm-1": 773, "optical_frequencies_at_gamma_cm-1": [34, 123, 138, 139, 158, 174, 183, 188, 188, 194, 195, 196, 207, 209, 210, 211, 214, 237, 239, 240, 243, 255, 273, 275, 286, 288, 302, 312, 327, 351, 357, 436, 447, 621, 657, 661, 663, 764, 772], "frequencies_at_zone_boundary_cm-1": {"q = (1/2, 1/2, 0)": [58, 71, 89, 90, 138, 144, 152, 152, 160, 166, 190, 190, 196, 197, 206, 207, 221, 221, 223, 231, 233, 236, 250, 254, 256, 256, 266, 267, 297, 314, 316, 334, 341, 360, 437, 452, 634, 646, 684, 751, 756, 771], "q = (1, 0, 0) ≡ (0, 1, 0)": [91, 101, 103, 119, 131, 140, 151, 155, 163, 163, 172, 178, 204, 212, 214, 217, 217, 222, 225, 227, 230, 237, 240, 245, 248, 251, 252, 275, 276, 305, 315, 323, 385, 404, 415, 423, 621, 670, 678, 744, 755, 771], "q = (0, 0, 1/2)": [101, 101, 108, 108, 119, 119, 143, 143, 168, 168, 174, 174, 190, 190, 200, 200, 233, 233, 235, 235, 239, 239, 277, 277, 283, 283, 290, 290, 325, 325, 327, 327, 377, 377, 452, 452, 639, 639, 659, 659, 761, 761], "q = (1/2, 1/2, 1/2)": [113, 113, 119, 119, 130, 130, 158, 158, 174, 174, 177, 177, 191, 191, 203, 203, 217, 217, 237, 237, 243, 243, 266, 266, 284, 284, 306, 306, 321, 321, 334, 334, 354, 354, 438, 438, 641, 641, 695, 695, 752, 752], "q = (1, 0, 1/2)": [115, 115, 126, 126, 153, 153, 163, 163, 169, 169, 186, 186, 198, 198, 207, 207, 224, 224, 226, 226, 235, 235, 271, 271, 282, 282, 284, 284, 320, 320, 324, 324, 382, 382, 414, 414, 646, 646, 706, 706, 751, 751]}, "dispersion_cm-1": {"(ζ, 0, 0)": {"ζ = 0": [0, 0, 0, 34, 123, 139, 153, 158, 174, 183, 188, 188, 194, 195, 196, 207, 209, 210, 211, 237, 239, 240, 243, 249, 255, 275, 282, 286, 288, 302, 315, 327, 351, 357, 436, 485, 621, 657, 663, 753, 764, 772], "ζ = 1/2*": [70, 70, 89, 115, 115, 137, 143, 147, 166, 178, 182, 193, 194, 194, 204, 216, 224, 224, 225, 228, 229, 233, 247, 251, 262, 264, 267, 275, 281, 285, 321, 337, 357, 364, 441, 453, 632, 663, 669, 755, 757, 768], "ζ = 1": [91, 101, 103, 119, 131, 140, 151, 155, 163, 163, 172, 178, 204, 212, 214, 217, 217, 222, 225, 227, 230, 237, 240, 245, 248, 251, 252, 275, 276, 305, 315, 323, 385, 404, 415, 423, 621, 670, 678, 744, 755, 771]}, "(0, ζ, 0)": {"ζ = 0": [0, 0, 0, 34, 123, 138, 139, 158, 174, 183, 188, 188, 194, 195, 197, 207, 210, 211, 214, 237, 237, 239, 240, 243, 255, 273, 283, 286, 288, 312, 327, 340, 351, 357, 436, 447, 621, 661, 663, 742, 767, 772], "ζ = 1/2*": [59, 62, 86, 91, 114, 143, 150, 161, 161, 162, 184, 187, 204, 206, 209, 211, 213, 216, 219, 219, 235, 238, 241, 246, 255, 262, 264, 277, 297, 299, 320, 337, 360, 396, 418, 433, 624, 665, 667, 745, 760, 772], "ζ = 1": [91, 101, 103, 119, 131, 140, 151, 155, 163, 163, 172, 178, 204, 212, 214, 217, 217, 222, 225, 227, 230, 237, 240, 245, 248, 251, 252, 275, 276, 305, 315, 323, 385, 404, 415, 423, 621, 670, 678, 744, 755, 771]}, "(0, 0, ζ)": {"ζ = 0": [0, 0, 0, 34, 123, 138, 139, 158, 174, 183, 188, 188, 194, 195, 196, 207, 209, 211, 214, 237, 239, 240, 243, 255, 273, 274, 275, 286, 288, 302, 312, 327, 351, 357, 436, 447, 621, 657, 661, 663, 764, 772], "ζ = 1/4*": [62, 62, 64, 101, 130, 133, 143, 148, 156, 158, 177, 184, 193, 199, 213, 219, 220, 224, 227, 231, 238, 259, 260, 260, 266, 277, 278, 289, 310, 317, 325, 327, 345, 374, 443, 449, 626, 652, 657, 661, 760, 764], "ζ = 1/2": [101, 101, 108, 108, 119, 119, 143, 143, 168, 168, 174, 174, 190, 190, 200, 200, 233, 233, 235, 235, 239, 239, 277, 277, 283, 283, 290, 290, 325, 325, 327, 327, 377, 377, 452, 452, 639, 639, 659, 659, 761, 761]}}, "density_of_states": {"bin_width_cm-1": 40, "percent_of_modes": [0, 2, 6, 11, 14, 16, 13, 9, 7, 3, 3, 1, 0, 0, 0, 2, 5, 2, 4, 1]}, "mean_frequency_cm-1": 298, "mean_frequency_by_element_cm-1": {"Ca": 205, "Nb": 230, "N": 415}, "debye_temperature_of_the_mean_frequency_K": 572, "widest_gap_cm-1": 136, "branch_groups": [{"branches": 36, "range_cm-1": [0, 485], "kinetic_energy_percent": {"Ca": 50, "N": 36, "Nb": 15}}, {"branches": 6, "range_cm-1": [621, 773], "kinetic_energy_percent": {"N": 87, "Nb": 12}}], "zero_point_energy_meV_per_atom": 55.5, "vibrational_free_energy_meV_per_atom": {"50 K": 55, "100 K": 54, "200 K": 43, "298 K": 24, "600 K": -73, "1000 K": -259}, "vibrational_entropy_J_per_K_mol_atoms": {"50 K": 1.1, "100 K": 5.3, "200 K": 14.9, "298 K": 22.5, "600 K": 38.2, "1000 K": 50.5}, "isochoric_heat_capacity_J_per_K_mol_atoms": {"50 K": 3.0, "100 K": 9.9, "200 K": 17.4, "298 K": 20.6, "600 K": 23.6, "1000 K": 24.4}, "isochoric_specific_heat_at_298_K_J_per_g_K": 0.565, "mean_on_site_force_constant_N_per_m": {"Ca": 110, "Nb": 457, "N": 175}, "rms_displacement_along_one_axis_at_298_K_Å": {"Ca": 0.085, "Nb": 0.066, "N": 0.092}, "rms_displacement_along_one_axis_at_0_K_Å": {"Ca": 0.049, "Nb": 0.034, "N": 0.062}, "rms_displacement_by_axis_at_298_K_Å": {"Ca": {"a": 0.084, "b": 0.09, "c": 0.082}, "Nb": {"a": 0.067, "b": 0.065, "c": 0.067}, "N": {"a": 0.083, "b": 0.092, "c": 0.099}}}, "ground_state": {"method": "r²SCAN", "program": "dft", "energy_above_hull_meV_per_atom": 5, "magnetic_order": "none"}, "notes_on_the_results": {"notes": ["The optical frequencies at Γ are without the shift of the longitudinal modes, which takes none above the highest.", "The zone's boundary is listed only where a wave doubles the cell. The softest mode there has 60% of its kinetic energy on Ca, 24% on Nb and 16% on N.", "The remaining notes are on the crystal's structure and ground state.", "At its size, the gap in r²SCAN is typically 20 to 40% too narrow, by our tests, and can be under half the real one."]}, "run_times": {"this_property": ["r²SCAN single point (14 atoms, 256 k-points): 25 s on 4 vCPUs (AMD EPYC).", "r²SCAN single point, 58 runs: from 20 s (14 atoms, 256 k-points) to 55 s (28 atoms, 128 k-points) on 16 vCPUs (AMD EPYC), summing to 35 min.", "r²SCAN DFPT permittivity and Born charges with their ground state (14 atoms, 90 k-points, 432-point k-mesh for the density and further k-points of its own for the field's response): 2.9 min on 16 vCPUs (AMD EPYC).", "phonopy, phonon spectrum and thermal properties from given force constants (14 atoms): 3 s on 4 vCPUs (AMD EPYC).", "phonopy, phonon density of states from given force constants (14 atoms): 2 s on 4 vCPUs (AMD EPYC).", "phonopy, phonon dispersion from given force constants (14 atoms): 1 s on 4 vCPUs (AMD EPYC).", "Together these used 10 vCPU-hours."]}}